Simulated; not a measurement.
{"formula": "BaHgGeSe4", "space_group": "Ama2", "property": "electronic permittivity and Born charges", "method": {"name": "HSE06 perturbation theory, with the ions held, on the structure from r²SCAN+rVV10", "program": "dft", "known_error": "In our tests of HSE06 on 19 crystals without moments, the electronic permittivity was typically 2% from the measured one, and at worst 35% too low."}, "notes": ["The indices and the reflectance, at normal incidence, hold well below the gap and above the vibrations, and the polarisability is by Clausius and Mossotti's relation. A single permittivity is a mean over directions, and the single index and the reflectance follow from the mean electronic permittivity. The principal indices are listed lowest first, and the birefringence is their spread.", "Tensors have x along a and y in the plane of a and b, and a Born tensor is that of the atom at its site's listed position, with a row for each direction of the field. An element's sites are numbered in the structure's order.", "The structure's stability wasn't tested in HSE06.", "The values leave out spin–orbit coupling.", "The remaining notes are on the crystal's structure and ground state.", "The gap in r²SCAN+rVV10 is typically 20 to 30% too narrow, by our tests."], "caution": "Some of these results are doubtful; see the notes after them.", "values": {"electronic_permittivity": 6.03, "refractive_index": 2.46, "principal_refractive_indices": [2.279, 2.435, 2.639], "birefringence": 0.36, "reflectance_below_the_gap": 0.177, "electronic_polarisability_Å3_per_formula_unit": 31.3, "electronic_permittivity_tensor": [[5.19, 0, 0], [0, 5.93, 0], [0, 0, 6.97]], "born_charges_e": [{"site": "Ba", "mean": 2.71, "tensor": [[3.1, 0.15, 0], [0.29, 2.78, 0], [0, 0, 2.26]]}, {"site": "Hg", "mean": 2.43, "tensor": [[1.71, 0, 0], [0, 2.52, 0.24], [0, -0.49, 3.06]]}, {"site": "Ge", "mean": 2.67, "tensor": [[1.87, 0, 0], [0, 2.83, -1.02], [0, 0.23, 3.31]]}, {"site": "Se1", "mean": -1.93, "tensor": [[-1.51, 0, 0], [0, -1.83, 0.05], [0, -0.27, -2.45]]}, {"site": "Se2", "mean": -2.03, "tensor": [[-1.39, 0, 0], [0, -2.7, 0.38], [0, 0.33, -2.0]]}, {"site": "Se3", "mean": -1.92, "tensor": [[-1.89, 0.26, -0.18], [0.17, -1.8, 0.01], [0.27, -0.14, -2.09]]}]}, "structure": {"cell": {"a": 11.247, "b": 11.048, "c": 6.732}, "sites": [["Ba", "4a", 0, 0, 0], ["Hg", "4b", 0.25, 0.1703, 0.4333], ["Ge", "4b", 0.25, 0.2837, 0.9789], ["Se", "4b", 0.25, 0.0985, 0.7939], ["Se", "4b", 0.25, 0.4383, 0.745], ["Se", "8c", 0.0826, 0.2721, 0.1927]], "relaxed_in": "r²SCAN+rVV10", "starting_structure": "a measured one from the Crystallography Open Database"}, "ground_state": {"method": "r²SCAN+rVV10", "program": "dft", "energy_above_hull_meV_per_atom": 0, "magnetic_order": "none"}, "notes_on_the_results": {"notes": ["Those differ slightly, which adds to the error of any difference between the runs, and can by itself fail a check.", "The field's first k-mesh was too coarse, so HSE06's response is from a finer one."]}, "run_times": {"this_property": ["HSE06 single point (14 atoms, 16 k-points): 37 s on 16 vCPUs (AMD EPYC).", "HSE06 DFPT permittivity and Born charges with their ground state (14 atoms, 16 k-points): 18 min on 32 vCPUs (AMD EPYC).", "r²SCAN DFPT permittivity and Born charges with their ground state (14 atoms, 16 k-points): 2.0 min on 16 vCPUs (AMD EPYC).", "r²SCAN DFPT permittivity and Born charges with their ground state (14 atoms, 48 k-points, further k-points of its own for the field's response): 68 s on 16 vCPUs (AMD EPYC).", "HSE06 DFPT permittivity and Born charges with their ground state (14 atoms, 63 k-points, further k-points of its own for the field's response): 3.9 min on 32 vCPUs (AMD EPYC).", "Together these used 13 vCPU-hours."]}}